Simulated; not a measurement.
{"formula": "Ca3(AsO4)2", "space_group": "R-3m", "property": "shifts of the vibrations at Γ with pressure", "method": {"name": "harmonic modes at Γ, from force constants by perturbation theory in r²SCAN, in cells with 2% less and more volume, with the shape and atoms relaxed", "program": "The DFT code, with our own scripts for the modes and their slopes", "known_error": "In our tests on 14 insulators without moments, half of 62 measured slopes, all under 10 cm⁻¹ per GPa, were met within 0.4, and nine in ten within 1.1."}, "notes": ["A Grüneisen parameter is −d ln ν/d ln V, and a slope is that times the frequency over the bulk modulus, both at zero pressure and 0 K.", "A line whose frequency is imaginary or zero is given no shift.", "Under 50 cm⁻¹ neither a Grüneisen parameter nor a slope counts as a value, since a small error in the forces can change them much.", "In our tests, two codes' Grüneisen parameters differed by up to 0.15 for lines above 170 cm⁻¹, and mostly by up to 0.4 for those from 90 to 150, and none under 90 was compared. For a line near 90 cm⁻¹ that pressure softens fast, they were −5.9 and −4.4.", "Polar modes are taken at their transverse frequencies.", "A negative frequency is an imaginary one.", "Wavevectors q are in the reciprocal axes of the conventional cell.", "The remaining notes are on the crystal's structure and ground state.", "The gap in r²SCAN is typically 20 to 30% too narrow, by our tests."], "caution": "Some of these results are doubtful; see the notes after them.", "values": {"highest_mode_slope_cm-1_per_GPa": null, "highest_mode_gruneisen_parameter": null, "least_gruneisen_parameter_of_modes_from_50_cm-1": null, "modes": [{"frequency_cm-1": -108, "symmetry": "A2g", "allowed_in": "neither Raman nor infrared", "gruneisen_parameter": null, "slope_cm-1_per_GPa": null, "kinetic_energy_and_motion": "O 100%; turns AsO₄ groups"}, {"frequency_cm-1": 34, "symmetry": "Eu", "allowed_in": "infrared", "gruneisen_parameter": null, "slope_cm-1_per_GPa": null, "kinetic_energy_and_motion": "O 51%, Ca 48%"}, {"frequency_cm-1": 47, "symmetry": "Eu", "allowed_in": "infrared", "gruneisen_parameter": null, "slope_cm-1_per_GPa": null, "kinetic_energy_and_motion": "Ca 76%, O 21%"}, {"frequency_cm-1": 75, "symmetry": "A1u", "allowed_in": "neither Raman nor infrared", "gruneisen_parameter": null, "slope_cm-1_per_GPa": null, "kinetic_energy_and_motion": "O 100%; turns AsO₄ groups"}, {"frequency_cm-1": 106, "symmetry": "Eg", "allowed_in": "Raman", "gruneisen_parameter": null, "slope_cm-1_per_GPa": null, "kinetic_energy_and_motion": "Ca 40%, O 34%, As 26%"}, {"frequency_cm-1": 152, "symmetry": "Eg", "allowed_in": "Raman", "gruneisen_parameter": null, "slope_cm-1_per_GPa": null, "kinetic_energy_and_motion": "O 64%, As 21%"}, {"frequency_cm-1": 165, "symmetry": "A1g", "allowed_in": "Raman", "gruneisen_parameter": null, "slope_cm-1_per_GPa": null, "kinetic_energy_and_motion": "As 48%, Ca 33%, O 19%; shifts AsO₄ groups"}, {"frequency_cm-1": 199, "symmetry": "Eg", "allowed_in": "Raman", "gruneisen_parameter": null, "slope_cm-1_per_GPa": null, "kinetic_energy_and_motion": "O 53%, Ca 37%"}, {"frequency_cm-1": 225, "symmetry": "A2u", "allowed_in": "infrared", "gruneisen_parameter": null, "slope_cm-1_per_GPa": null, "kinetic_energy_and_motion": "Ca 79%, As 18%"}, {"frequency_cm-1": 226, "symmetry": "Eu", "allowed_in": "infrared", "gruneisen_parameter": null, "slope_cm-1_per_GPa": null, "kinetic_energy_and_motion": "O 60%, Ca 39%"}, {"frequency_cm-1": 280, "symmetry": "A1g", "allowed_in": "Raman", "gruneisen_parameter": null, "slope_cm-1_per_GPa": null, "kinetic_energy_and_motion": "Ca 65%, As 20%, O 15%"}, {"frequency_cm-1": 303, "symmetry": "A2u", "allowed_in": "infrared", "gruneisen_parameter": null, "slope_cm-1_per_GPa": null, "kinetic_energy_and_motion": "Ca 80%, O 18%"}, {"frequency_cm-1": 316, "symmetry": "Eg", "allowed_in": "Raman", "gruneisen_parameter": null, "slope_cm-1_per_GPa": null, "kinetic_energy_and_motion": "O 91%; bends AsO₄ groups"}, {"frequency_cm-1": 364, "symmetry": "Eu", "allowed_in": "infrared", "gruneisen_parameter": null, "slope_cm-1_per_GPa": null, "kinetic_energy_and_motion": "O 60%, As 34%; bends AsO₄ groups"}, {"frequency_cm-1": 388, "symmetry": "A2u", "allowed_in": "infrared", "gruneisen_parameter": null, "slope_cm-1_per_GPa": null, "kinetic_energy_and_motion": "O 63%, As 26%; bends AsO₄ groups"}, {"frequency_cm-1": 388, "symmetry": "Eu", "allowed_in": "infrared", "gruneisen_parameter": null, "slope_cm-1_per_GPa": null, "kinetic_energy_and_motion": "O 96%; bends AsO₄ groups"}, {"frequency_cm-1": 402, "symmetry": "Eg", "allowed_in": "Raman", "gruneisen_parameter": null, "slope_cm-1_per_GPa": null, "kinetic_energy_and_motion": "O 77%, As 22%; bends AsO₄ groups"}, {"frequency_cm-1": 504, "symmetry": "A1g", "allowed_in": "Raman", "gruneisen_parameter": null, "slope_cm-1_per_GPa": null, "kinetic_energy_and_motion": "O 85%; bends AsO₄ groups"}, {"frequency_cm-1": 807, "symmetry": "Eg", "allowed_in": "Raman", "gruneisen_parameter": null, "slope_cm-1_per_GPa": null, "kinetic_energy_and_motion": "O 81%, As 19%; stretches As–O antisymmetrically"}, {"frequency_cm-1": 810, "symmetry": "Eu", "allowed_in": "infrared", "gruneisen_parameter": null, "slope_cm-1_per_GPa": null, "kinetic_energy_and_motion": "O 80%, As 20%; stretches As–O antisymmetrically"}, {"frequency_cm-1": 841, "symmetry": "A2u", "allowed_in": "infrared", "gruneisen_parameter": null, "slope_cm-1_per_GPa": null, "kinetic_energy_and_motion": "O 93%; stretches As–O"}, {"frequency_cm-1": 856, "symmetry": "A1g", "allowed_in": "Raman", "gruneisen_parameter": null, "slope_cm-1_per_GPa": null, "kinetic_energy_and_motion": "O 91%; stretches As–O"}, {"frequency_cm-1": 894, "symmetry": "A1g", "allowed_in": "Raman", "gruneisen_parameter": null, "slope_cm-1_per_GPa": null, "kinetic_energy_and_motion": "O 90%; stretches As–O"}, {"frequency_cm-1": 914, "symmetry": "A2u", "allowed_in": "infrared", "gruneisen_parameter": null, "slope_cm-1_per_GPa": null, "kinetic_energy_and_motion": "O 90%; stretches As–O"}], "bulk_modulus_GPa": 104, "percent_change_of_axes_for_1_percent_of_volume": {"a": 0.42, "c": 0.17}}, "structure": {"cell": {"a": 5.479, "c": 18.813}, "sites": [["Ca", "3a", 0, 0, 0], ["Ca", "6c", 0, 0, 0.1986], ["As", "6c", 0, 0, 0.4044], ["O", "6c", 0, 0, 0.3158], ["O", "18h", 0.1649, 0.8351, 0.1003]], "relaxed_in": "r²SCAN", "starting_structure": "a guess, made by putting other elements into another crystal's structure, and relaxing or resizing it with learned potentials"}, "ground_state": {"method": "r²SCAN", "program": "dft", "energy_above_hull_meV_per_atom": 24, "magnetic_order": "none"}, "notes_on_the_results": {"notes": ["An imaginary frequency means that in r²SCAN the crystal would distort along that vibration. Moving the atoms along the vibration at 108i cm⁻¹ would lower the space group to R-3.", "No shift counts as a value, since the structure is unstable as calculated.", "Its harmonic spectrum, by frozen waves, has a mode of 111i cm⁻¹ at q = (0, 0, 3/2), so the crystal may distort at 0 K, and all of this is for the undistorted structure.", "The remaining notes are on the crystal's structure and ground state.", "The crystal lies 24 meV per atom above another structure of this formula, one from the Materials Project in space group R3."]}, "run_times": {"this_property": ["r²SCAN relaxation in a fixed cell, 5 runs (13 atoms, 245 k-points): from 7 s (2 steps) to 10 s (5 steps) on 16 vCPUs (AMD EPYC), summing to 43 s.", "r²SCAN DFPT Γ-point phonons with their ground state, 3 runs (13 atoms, 108 k-points): 28 to 34 s each on 16 vCPUs (Intel Xeon), summing to 92 s.", "Together these used 36 vCPU-minutes."]}}